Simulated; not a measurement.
{"title": "the first reaction of Br₂ near the Ge–Ge back bond of (*Ge)GeBr₃, on Ge(111), with one H on each top Ge atom", "sort": "an etchant's first reaction at a bond", "process": "chemical etching, by neutral molecules or atoms in a vacuum, with no ions, light or solvent", "equation": "the surface + Br₂(g) → Br (on a further Ge38) + Br (on a further Ge54), with the surface's Ge29–Ge38 and Ge45–Ge54 parted, and Ge45–H71 formed", "notation": "A star marks an atom that is bound to the rest of the solid, a dot a dangling bond, and (g) one molecule or atom in the gas.", "surface": "Ge(111), with one H on each top Ge atom. In place of one H, a further Ge atom with Br, Br and Br was bound to the surface.", "molecules": ["Br₂, bromine"], "method": {"slab": "The slab was cut from the bulk crystal, with 3 bilayers and an H-capped back. The lowest bilayer and its H are held. For this record DFT relaxed all but the 27 held atoms of the slab's 75 (Ge₅₅H₁₇Br₃), in a periodic cell of 12.00 by 12.00 Å at 120° (1.25 nm²) that is 30 Å high. The cell's sides and the held atoms' places were set beforehand, with our DFT code, another plane-wave PAW code.", "dft": "Plane-wave PAW DFT in VASP 6.6.1, with a cutoff of 500 eV, a 2×2 mesh of k-points shifted from Γ by 0.5 and 0.5 of a step, Gaussian smearing of 0.01 eV and a dipole correction. Each gas is one molecule in a box, at the same cutoff. The PAW datasets are VASP's Br_GW, Ge_GW, Ge_d and H_GW, whose projectors are applied in real space on slabs. Of an element's two, the one with the d shell as valence is for its atoms in the bonds that the search named, those that leave, those bound to N, O or F before the step, and a gas's. Structures were converged on r²SCAN+rVV10's own forces, to 0.045 eV/Å unless a doubt says otherwise, by our optimiser, in which a learned potential only chooses the next point. Each energy is then a single point from a fresh start, with its total moment held at a whole number. Where a closed shell on a slab had orbitals that polarise easily, or a narrow gap, a start with opposed moments was tried too, and a triplet if that won, if the gap was narrow or, in r²SCAN+rVV10, if one atom had filled and empty levels close together. A molecule with a small gap was tried at other total moments. Other methods began from r²SCAN+rVV10's moments, and on a slab kept an open shell's total. The lowest state is given, and that search can miss a lower one. The values in HSE06-D3(BJ), rev-vdW-DF2 and RPBE are such single points on r²SCAN+rVV10's structures, and not those methods' own minima or saddles. RPBE has no dispersion term, so can put a state that dispersion binds, as it does a large adsorbed molecule, far too high. Short launches in RPBE start each run, seed its spins, and print the charges of r²SCAN+rVV10's orbitals, which they then hold still. Their energies and forces, of which VASP can warn, aren't used. HSE06's exact exchange is on VASP's coarser grid (PRECFOCK = Fast), which by an estimate puts about 1% of such cases off by 0.02 to 0.05 eV, or over 10% of a small value.", "search": "Paths were searched with the potential PET-MAD (PET-MAD-S 1.6, learned from r²SCAN without spin), with D3(BJ) added. From 3 choices of reacting atoms it relaxed 110 poses with the bonds half made, tried to climb from 17 of them to saddles, and drove the bonds from 10 other starts, and found 8 paths, repeats included. The choices were of these sorts: end on; side on. 3 of the lowest paths were then tried in DFT. The record gives one that runs downhill from the gas if there is one, and otherwise the lowest, preferring those without side reactions. Each saddle has a negative curvature in DFT, and was followed down on both sides. A lower path, or another reaction altogether, may exist. Any barrier between the gas and the path's start wasn't searched for in DFT. Beside those counts, a second search from 33 new starts, with another learned potential, offered DFT two further paths. The path that is given came from it. Paths that begin after some other reaction were refused. That was so for 1 of the first search's tries, so another reaction may come first.", "zero_point_terms": "They are harmonic, from the vibrations of 12 atoms at and around the reacting bonds, with all the others held. DFT's are from central differences of 0.03 Å, which soften the turning of an X–H, so that a free H₂'s or HF's reads up to about 200i cm⁻¹. "}, "known_errors": ["Where 17 saddles from the same search were set against experiments, mostly for small molecules on silicon and metals, r²SCAN+rVV10's energy from the gas was off by 0.38 eV on average (70% of their mean size), and too low in 16. Against seven measured activation energies of eliminations from silanes, halodisilanes and germanes in the gas, r²SCAN+rVV10 with zero-point terms was off by 0.18 eV on average (8%), and missed our mark on the changes between like reactions (0.28 eV off, or about 100% of their mean size). On those molecules ωB97M-V (7%) and CCSD(T) (5%) met our marks. The highest step of one atom's removal didn't predict the measured activation energies of eight whole etches of Si and SiO₂, and missed our mark. Three of those, all by halogens or their atoms, had a stage for which no path to a stable product was found, and the other five were off by 0.8 eV on average (about 80%). These checks, and any counts of repeated searches, are from calculations in our DFT code, another code. The quickest 26 of 28 steps that were searched afresh in both codes had the same sort of outcome, though in one a search found only a part of the path. Their r²SCAN+rVV10 barriers and other energies differed by a mean 0.018 eV (under 2%), and by at most 0.05 eV but for two reaction energies (0.13 and 0.28 eV), whose searches probably found different products. The other 2 weren't compared.", "In a random 44 steps with a whole barrier, a harder search from another seed moved that by a mean 0.04 eV (3%), and lowered no highest saddle by over 0.05 eV, but in two it found only a barrier 0.3 or 0.5 eV (5 or 48%) higher. Of eight with a partial or stray path, it lowered one by 1.05 eV (75% of those barriers' mean). Of 11 with no barrier, it gave a saddle in one. ", "Energies are electronic ones, extrapolated to no smearing, with no zero-point, thermal or entropy terms and no spin–orbit coupling. They hold for this slab and coverage, and the slab's size wasn't varied for this case.", "Only this bond was searched, so the etchant may react more easily at another. "], "doubts": ["Some of these results are doubtful; see the notes after them."], "reacting_bonds": {"mechanism_searched": "A search for the cleavage of just this bond found no path from the whole etchant and surface. So this one asked only for one Br–Br bond's parting beside it, and the equation tells what followed.", "how_the_search_began": "end on", "bonds_to_break": ["Br76–Br77"], "pairs_that_the_search_drew_together": ["Ge46–Br76"]}, "outcome": "One saddle was found on the path.", "values": [{"quantity": "barrier", "definition": "The energy of the saddle less that of the path's start.", "eV": {"r²SCAN+rVV10": 0.75, "HSE06-D3(BJ)": 0.95, "rev-vdW-DF2": 0.6, "RPBE": 0.71}, "agreement": "The slab's 3 methods with dispersion span 0.35 eV, or 47% of r²SCAN+rVV10's value.", "zero_point_term_to_add_eV": {"r²SCAN+rVV10": -0.04}}, {"quantity": "saddle's energy from the gas", "definition": "The energy of the saddle less that of the reactants apart. It's negative where the saddle lies below the gas's level.", "eV": {"r²SCAN+rVV10": 0.33, "HSE06-D3(BJ)": 0.47, "rev-vdW-DF2": 0.12, "RPBE": 0.96}, "agreement": "The slab's 3 methods with dispersion agree on the sign, and span 0.35 eV, or 106% of r²SCAN+rVV10's value. RPBE, without dispersion, has the same sign as r²SCAN+rVV10.", "zero_point_term_to_add_eV": {"r²SCAN+rVV10": -0.04}}, {"quantity": "reverse barrier", "definition": "The energy of the saddle less that of the path's end.", "eV": {"r²SCAN+rVV10": 0.61, "HSE06-D3(BJ)": 0.75, "rev-vdW-DF2": 0.59, "RPBE": 0.68}, "agreement": "The slab's 3 methods with dispersion span 0.16 eV, or 26% of r²SCAN+rVV10's value.", "zero_point_term_to_add_eV": {"r²SCAN+rVV10": -0.02}}, {"quantity": "largest rise", "definition": "Each method's own largest rise from one state to a later one, between the reactants and the products, among the states that it calculated. In r²SCAN+rVV10 it's from the path's start to the saddle.", "eV": {"r²SCAN+rVV10": 0.75, "HSE06-D3(BJ)": 0.95, "rev-vdW-DF2": 0.6, "RPBE": 0.96}, "agreement": "The slab's 3 methods with dispersion span 0.35 eV, or 47% of r²SCAN+rVV10's value.", "zero_point_term_to_add_eV": {"r²SCAN+rVV10": -0.04}}, {"quantity": "adsorption energy", "definition": "The energy of the path's start less that of the reactants apart. It's negative where the gas binds, before it reacts. Only places near the reacting sites were searched.", "eV": {"r²SCAN+rVV10": -0.42, "HSE06-D3(BJ)": -0.48, "rev-vdW-DF2": -0.48, "RPBE": 0.25}, "agreement": "The slab's 3 methods with dispersion agree on the sign, and span 0.06 eV, or 14% of r²SCAN+rVV10's value. RPBE, without dispersion, has the opposite sign to r²SCAN+rVV10.", "zero_point_term_to_add_eV": {"r²SCAN+rVV10": -0.01}}, {"quantity": "reaction energy", "definition": "The energy of the path's end less that of the reactants apart. It's negative where the step releases energy. The product is the minimum in which this path ends, and may not be the lowest.", "eV": {"r²SCAN+rVV10": -0.28, "HSE06-D3(BJ)": -0.28, "rev-vdW-DF2": -0.47, "RPBE": 0.29}, "agreement": "The slab's 3 methods with dispersion agree on the sign, and span 0.19 eV, or 68% of r²SCAN+rVV10's value. RPBE, without dispersion, has the opposite sign to r²SCAN+rVV10.", "zero_point_term_to_add_eV": {"r²SCAN+rVV10": -0.02}}], "rate_constants": {"about": "log₁₀ of rates in s⁻¹ over one saddle at one site, by harmonic transition-state theory. Each takes its method's energies, and r²SCAN+rVV10's quantum vibrations of the atoms that the zero-point terms cover, with those under 50 cm⁻¹ raised to that. The spread is that of the methods with dispersion. It isn't the whole error, since tunnelling, other paths, anharmonic motion and the other atoms' entropy are left out. None is given where a barrier is too low for the theory, or from a molecule that the method binds by under 3kT. They haven't been checked against measurements, and aren't rates of growth or etching.", "tables": [{"of": "From the gas over the saddle. It's for a free site and an ideal gas at 1 Torr, and holds while adsorbed molecules mostly desorb again. None is given where they would mostly fill the site.", "rates": [{"celsius": 25, "log10_per_second": {"r²SCAN+rVV10": -3.1, "HSE06-D3(BJ)": -5.3, "rev-vdW-DF2": 0.6, "RPBE": -13.7}, "spread_in_decades": 5.9}, {"celsius": 250, "log10_per_second": {"r²SCAN+rVV10": -0.5, "HSE06-D3(BJ)": -1.8, "rev-vdW-DF2": 1.6, "RPBE": -6.5}, "spread_in_decades": 3.4}, {"celsius": 600, "log10_per_second": {"r²SCAN+rVV10": 1.1, "HSE06-D3(BJ)": 0.3, "rev-vdW-DF2": 2.3, "RPBE": -2.6}, "spread_in_decades": 2.0}]}, {"of": "From the path's start over the saddle. The molecule can desorb instead, so this doesn't rank gases by how readily they react.", "rates": [{"celsius": 25, "log10_per_second": {"r²SCAN+rVV10": 0.7, "HSE06-D3(BJ)": -2.7, "rev-vdW-DF2": 3.3, "RPBE": null}, "spread_in_decades": 6.0}, {"celsius": 250, "log10_per_second": {"r²SCAN+rVV10": 6.1, "HSE06-D3(BJ)": 4.1, "rev-vdW-DF2": 7.6, "RPBE": null}, "spread_in_decades": 3.5}, {"celsius": 600, "log10_per_second": {"r²SCAN+rVV10": 9.0, "HSE06-D3(BJ)": 7.8, "rev-vdW-DF2": 9.9, "RPBE": null}, "spread_in_decades": 2.1}]}, {"of": "Backwards from the path's end over the saddle.", "rates": [{"celsius": 25, "log10_per_second": {"r²SCAN+rVV10": 2.3, "HSE06-D3(BJ)": -0.1, "rev-vdW-DF2": 2.6, "RPBE": 1.1}, "spread_in_decades": 2.7}, {"celsius": 250, "log10_per_second": {"r²SCAN+rVV10": 6.7, "HSE06-D3(BJ)": 5.3, "rev-vdW-DF2": 6.9, "RPBE": 6.0}, "spread_in_decades": 1.6}, {"celsius": 600, "log10_per_second": {"r²SCAN+rVV10": 9.0, "HSE06-D3(BJ)": 8.2, "rev-vdW-DF2": 9.1, "RPBE": 8.6}, "spread_in_decades": 0.9}]}]}, "states": {"about": "All of these are r²SCAN+rVV10's, unless a key names another method. An atom's number is its place in the cell, and a bonded neighbour is any atom within about 1.3 times the sum of the covalent radii, which at a saddle can be a mere contact. Energies count from the surface before the step, with any arriving gas far away. An imaginary wavenumber is from DFT's curvature along a direction that the optimiser's model gave, so its size is roughly a lower limit. Stiff vibrations are the harmonic ones above 1300 cm⁻¹, of the atoms around the reacting bonds alone. A slab's gap and edges are those of the whole thin slab at its k-points, surface states and underside included, so they aren't the material's own. Those points omit Γ, so they can overstate even the slab's gap, and serve only to compare states. Where a molecule has no bound empty level, its LUMO is a state of its box. The dipole is the whole cell's, and is positive where its positive end is on top. Bader's charges are left out where their basins were doubtful, and on a slab with covalent bonds between like atoms, where their signs can mislead. Hirshfeld's are on another scale, and are usually several times smaller. ", "in_order": [{"state": "the surface before the step", "is": "a minimum", "stiff_vibrations_per_cm": [2098], "bonded_neighbours_Å": {"Ge46": "Ge40 2.45, Ge39 2.45, Ge37 2.45, Ge72 2.46"}, "hirshfeld_charges_e": {"Ge46": 0.01}, "gap_eV": {"r²SCAN+rVV10": 1.49, "HSE06-D3(BJ)": 1.82}, "band_edges_from_the_vacuum_eV": {"r²SCAN+rVV10": {"highest_filled": -5.29, "lowest_empty": -3.8}, "HSE06-D3(BJ)": {"highest_filled": -5.47, "lowest_empty": -3.65}}, "dipole_e_Å": -0.41}, {"state": "the arriving gas", "is": "a molecule of Br₂", "lengths_Å": {"Br76–Br77": 2.29}, "bonded_neighbours_Å": {"Br76": "Br77 2.29", "Br77": "Br76 2.29"}, "hirshfeld_charges_e": {"Br76": 0.0, "Br77": 0.0}, "homo_lumo_gap_eV": {"r²SCAN+rVV10": 2.64, "HSE06-D3(BJ)": 3.7}}, {"state": "the path's start", "is": "a minimum", "energy_eV": -0.42, "lengths_Å": {"Br76–Br77": 2.36, "Ge46–Br76": 5.17}, "stiff_vibrations_per_cm": [1785], "bonded_neighbours_Å": {"Ge46": "Ge37 2.45, Ge39 2.45, Ge40 2.45, Ge72 2.46", "Br76": "Br77 2.36", "Br77": "Br76 2.36"}, "hirshfeld_charges_e": {"Ge46": 0.01, "Br76": 0.05, "Br77": -0.04}, "gap_eV": {"r²SCAN+rVV10": 0.86, "HSE06-D3(BJ)": 1.36}, "dipole_e_Å": -0.55}, {"state": "the saddle", "is": "a saddle", "energy_eV": 0.33, "lengths_Å": {"Br76–Br77": 2.7, "Ge46–Br76": 4.96}, "imaginary_wavenumber_per_cm": 318, "stiff_vibrations_per_cm": [1928], "bonded_neighbours_Å": {"Ge46": "Ge39 2.44, Ge40 2.45, Ge37 2.45, Ge72 2.46", "Br76": "Ge54 2.48, Br77 2.70", "Br77": "Br76 2.70"}, "hirshfeld_charges_e": {"Ge46": 0.01, "Br76": -0.01, "Br77": -0.23}, "gap_eV": {"r²SCAN+rVV10": 0.62, "HSE06-D3(BJ)": 0.94}, "dipole_e_Å": -0.96, "other_bonds_since_the_reactants": "Ge54–Br76 formed"}, {"state": "the path's end", "is": "a minimum", "energy_eV": -0.28, "lengths_Å": {"Br76–Br77": 4.59, "Ge46–Br76": 4.84}, "stiff_vibrations_per_cm": [1964], "bonded_neighbours_Å": {"Ge46": "Ge39 2.45, Ge40 2.46, Ge37 2.46, Ge72 2.50", "Br76": "Ge54 2.31", "Br77": "Ge38 2.42"}, "hirshfeld_charges_e": {"Ge46": 0.02, "Br76": -0.05, "Br77": -0.16}, "gap_eV": {"r²SCAN+rVV10": 1.05, "HSE06-D3(BJ)": 1.41}, "dipole_e_Å": -0.57, "other_bonds_since_the_reactants": "Ge38–Br77, Ge45–H71 and Ge54–Br76 formed, and Ge29–Ge38 and Ge45–Ge54 parted"}]}, "structures": {"about": "Positions in Å of the reacting groups and the atoms that hold them, with the vacuum along +z. The minima and saddles are r²SCAN+rVV10's. The slab is periodic in its plane, so two bonded atoms may be printed a cell apart.", "the path's start": "Ge37 1.97 8.10 14.09; Ge38 5.99 1.15 14.05; Ge39 4.02 4.59 14.11; Ge40 6.03 8.10 14.10; Ge46 4.00 6.94 14.82; Ge54 1.97 3.45 14.80; Ge72 3.97 6.97 17.28; Br76 3.44 2.55 17.51; Br77 5.22 1.57 18.71", "the saddle": "Ge37 1.97 8.12 14.10; Ge38 5.97 1.16 14.08; Ge39 4.05 4.65 14.10; Ge40 6.03 8.10 14.10; Ge46 3.99 6.97 14.85; Ge54 2.25 3.31 15.04; Ge72 3.99 6.96 17.31; Br76 3.40 2.60 17.12; Br77 5.47 1.45 18.43", "the path's end": "Ge37 2.00 8.07 14.09; Ge38 6.04 1.11 15.30; Ge39 4.17 4.63 14.08; Ge40 6.02 8.10 14.12; Ge46 4.01 6.93 14.92; Ge54 2.40 3.19 14.89; Ge72 4.06 6.99 17.42; Br76 1.94 3.17 17.16; Br77 6.01 1.12 17.72"}, "notes_on_the_results": {"doubts": ["By the path's end, Ge29–Ge38 and Ge45–Ge54 parted too. The search didn't ask for that, and the energies include it.", "Another proposed path, which might be lower, came to nothing in DFT. It reacted in another way first."]}, "run_times": ["relaxations with the learned potential PET-MAD and D3(BJ) (75 atoms): 41 s on 8 vCPUs (Intel Xeon).", "r²SCAN+rVV10 relaxation in VASP, with the learned potential PET-MAD choosing the steps (75 atoms): 1,130 s on 16 vCPUs (AMD EPYC).", "r²SCAN+rVV10 single point in VASP, after a rough start in RPBE, 14 runs (72 to 77 atoms): 281 to 2,448 s each on 32 vCPUs (AMD EPYC, Intel Xeon).", "r²SCAN+rVV10 relaxation in VASP, with the learned potential PET-MAD choosing the steps, 11 runs (72 to 77 atoms): 373 to 3,525 s each on 32 vCPUs (AMD EPYC, Intel Xeon).", "search for the step's paths with the learned potential PET-MAD and D3(BJ), 2 runs (77 atoms): 478 to 2,068 s each on 16 vCPUs (Intel Xeon).", "starts for a second search with the learned potential PET-MAD and D3(BJ), 2 runs (77 atoms): 191 to 237 s each on 8 vCPUs (AMD EPYC, Intel Xeon).", "searches for saddles and their ends with a learned potential, and not DFT, 2 runs (77 atoms): 13 to 95 s each on one shared H100.", "search for the lowest product with the learned potential PET-MAD and D3(BJ) (77 atoms): 75 s on 16 vCPUs (Intel Xeon).", "r²SCAN+rVV10 relaxation of a molecule in VASP, with the learned potential PET-MAD choosing the steps, 3 runs (2 to 5 atoms): 113 to 223 s each on 8 vCPUs (AMD EPYC, Intel Xeon).", "r²SCAN+rVV10 single point of a molecule in VASP, after a rough start in RPBE, 3 runs (2 to 5 atoms): 199 to 624 s each on 8 vCPUs (AMD EPYC, Intel Xeon).", "first guesses at the step's saddles with the learned potential PET-MAD and D3(BJ) (77 atoms): 166 s on 16 vCPUs (Intel Xeon).", "relaxations with a learned potential, and not DFT (72 atoms): 5 s on one shared H100.", "checks of the proposed structures with the learned potential PET-MAD and D3(BJ) (77 atoms): 24 s on 8 vCPUs (AMD EPYC).", "rev-vdW-DF2 single point of a molecule in VASP, after a rough start in RPBE, 2 runs (2 to 5 atoms): 129 to 1,424 s each on 8 vCPUs (AMD EPYC, Intel Xeon).", "RPBE single point of a molecule in VASP, after a rough start in RPBE, 2 runs (2 to 5 atoms): 41 to 283 s each on 8 vCPUs (AMD EPYC).", "HSE06-D3(BJ) single point of a molecule in VASP, after a rough start in RPBE, 2 runs (2 to 5 atoms): 43 to 54 s each on 8 vCPUs (AMD EPYC, Intel Xeon).", "rev-vdW-DF2 single point in VASP, after a rough start in RPBE, 6 runs (72 to 77 atoms): 232 to 1,053 s each on 16 vCPUs (AMD EPYC, Intel Xeon).", "RPBE single point in VASP, after a rough start in RPBE, 6 runs (72 to 77 atoms): 164 to 659 s each on 16 vCPUs (AMD EPYC, Intel Xeon).", "HSE06-D3(BJ) single point in VASP, after a rough start in RPBE, 6 runs (72 to 77 atoms): 657 to 6,244 s each on 32 vCPUs (AMD EPYC, Intel Xeon).", "r²SCAN+rVV10 force constants by finite differences in VASP, 6 runs (72 to 77 atoms): 4,547 to 14,224 s each on 32 vCPUs (AMD EPYC, Intel Xeon).", "r²SCAN+rVV10 force constants by finite differences in VASP, 2 runs (2 to 5 atoms): 281 to 904 s each on 8 vCPUs (AMD EPYC).", "single points on a second search's paths with the learned potential PET-MAD and D3(BJ) (77 atoms): 36 s on 4 vCPUs (Intel Xeon).", "r²SCAN+rVV10 search for saddles and their ends in VASP, with the learned potential PET-MAD choosing the steps (77 atoms): 47,272 s on 32 vCPUs (AMD EPYC).", "search for open lines to the bond with the learned potential PET-MAD and D3(BJ) (77 atoms): 376 s on 16 vCPUs (Intel Xeon)."]}